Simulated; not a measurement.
{"formula": "CaIn8", "space_group": "I4/mmm", "property": "plasma frequency and Fermi velocity", "method": {"name": "r²SCAN", "program": "The DFT code and BoltzTraP2 26.3.1", "known_error": "In our tests on 28 metals, its plasma frequencies missed the measured ones by 13% in the median and were mostly too high, most of all in the magnets Fe and FeSn, at 1.7 and 2.6 times the measured."}, "notes": ["BoltzTraP2 interpolated the bands from 4305 irreducible k-points. The sums over the Fermi surface are at 300 K, without spin–orbit coupling. The plasma frequency is Drude's, unscreened. All electrons are taken to have one mean free path λ, which isn't calculated. Correlations that make electrons heavier are left out."], "values": {"plasma_frequency_eV": 5.77, "rms_fermi_velocity_1e5_m_per_s": 8.39, "resistivity_times_mean_free_path_1e-16_ohm_m2": 13.7, "lowest_plasma_frequency_eV": 5.64, "highest_plasma_frequency_eV": 6.01, "resistivity_times_mean_free_path_along_best_axis_1e-16_ohm_m2": 12.5, "resistivity_times_mean_free_path_along_worst_axis_1e-16_ohm_m2": 14.3}, "structure": {"cell": {"a": 9.983, "c": 4.76}, "sites": [["Ca", "2a", 0, 0, 0], ["In", "8h", 0.3279, 0.3279, 0], ["In", "8i", 0.3389, 0, 0]], "relaxed_in": "r²SCAN", "starting_structure": "a calculated one from the Alexandria database"}, "ground_state": {"method": "r²SCAN", "program": "dft", "energy_above_hull_meV_per_atom": 50, "magnetic_order": "none"}, "notes_on_the_results": {"notes": ["The plasma frequency is 5.64 eV in the ab plane and 6.01 along c, with a root mean square of 5.77. On their own k-mesh, these sums have 0.48 states per eV and atom at the Fermi level.", "The resistivity times λ is 14.3 × 10⁻¹⁶ Ω m² in the ab plane and 12.5 along c, with a harmonic mean of 13.7."]}, "run_times": {"this_property": ["r²SCAN single point with band energies (9 atoms, 180 k-points, bands at 42 k-points): 14 s on 4 vCPUs (AMD EPYC).", "r²SCAN single point with band energies, 11 runs (9 atoms, 180 k-points): from 10 s (bands at 110 k-points) to 53 s (bands at 2,152 k-points) on 16 vCPUs (AMD EPYC), summing to 4.7 min.", "BoltzTraP2, band interpolation and Boltzmann transport, 5 runs (9 atoms, 7 bands): from 7 s (42 irreducible k-points) to 42 s (1,595 irreducible k-points) on 4 vCPUs (AMD EPYC), summing to 85 s.", "BoltzTraP2, band interpolation and Boltzmann transport (9 atoms, 7 bands, 4,305 irreducible k-points): 87 s on 32 vCPUs (Intel Xeon).", "Together these used 2.1 vCPU-hours."]}}